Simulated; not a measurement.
{"formula": "Zr2CoIrSb2", "space_group": "Pm", "property": "refractive index and optical absorption", "method": {"name": "r²SCAN by independent particles, moved to HSE06's gap, without excitons, local fields, phonons or spin–orbit coupling", "program": "dft", "known_error": "In our tests on 54 crystals with direct gaps over 1.2 eV, it missed the refractive index measured below the gap by 3% on average, while Abbe numbers were about a quarter too high, and absorption near the edge was often only half the measured."}, "notes": ["If p, d or f levels of Ir and Sb form a band edge, spin–orbit coupling mixes them, which can brighten a weak or forbidden transition, though not one that parity forbids.", "The onsets share the error of HSE06's gap. In our tests on eight compounds of Cr, Fe, Co or Ni without moments, HSE06's gap was always wider than the measured one, by 0.5 to 2.3 eV, about as much as it lay above plain r²SCAN's.", "Coordinates of k are in the reciprocal axes of the conventional cell.", "The remaining notes are on the crystal's structure and ground state.", "r²SCAN puts the magnetic metals Cr, Fe and Co too low in energy beside many of their compounds, so one that has been made can seem unstable, most of all where that element is among its competing phases.", "With spin–orbit coupling a gap in r²SCAN is usually too narrow, so it needn't be nearer the real one than the gap without."], "caution": "Some of these results are doubtful; see the notes after them.", "values": {"refractive_index_at_long_wavelengths": 3.88, "electronic_permittivity": 15.1, "refractive_index_at_589_nm": 4.84, "refractive_index_at_589_nm_by_polarisation": {"along b": 4.82, "along a": 4.83, "perpendicular to the ab plane": 4.85}, "birefringence_at_long_wavelengths": 0.015, "birefringence_at_589_nm": 0.028, "abbe_number": null, "onset_of_direct_absorption_at_1_per_μm_eV": 2.05, "onset_above_band_gap_eV": 0.65, "onset_of_direct_absorption_at_10_per_μm_eV": 2.41, "direct_absorption_at_589_nm_per_μm": 1.4, "efficiency_of_an_ideal_solar_cell_0.5_μm_thick_by_direct_absorption_percent": 15.0}, "structure": {"cell": {"a": 7.61, "b": 4.386, "c": 14.544, "beta": 99.89}, "sites": [["Zr", "1a", 0, 0, 0], ["Zr", "1a", 0.2426, 0, 0.7509], ["Zr", "1a", 0.4919, 0, 0.5027], ["Zr", "1a", 0.7466, 0, 0.2433], ["Zr", "1b", 0.0054, 0.5, 0.5039], ["Zr", "1b", 0.2457, 0.5, 0.2436], ["Zr", "1b", 0.5006, 0.5, 0.0037], ["Zr", "1b", 0.758, 0.5, 0.7553], ["Co", "1a", 0.1856, 0, 0.5651], ["Co", "1a", 0.6871, 0, 0.0613], ["Co", "1a", 0.939, 0, 0.8159], ["Co", "1b", 0.1857, 0.5, 0.0607], ["Ir", "1a", 0.4341, 0, 0.3103], ["Ir", "1b", 0.4372, 0.5, 0.815], ["Ir", "1b", 0.6871, 0.5, 0.5656], ["Ir", "1b", 0.9358, 0.5, 0.3109], ["Sb", "1a", 0.1236, 0, 0.3795], ["Sb", "1a", 0.371, 0, 0.1189], ["Sb", "1a", 0.6331, 0, 0.8792], ["Sb", "1a", 0.8817, 0, 0.63], ["Sb", "1b", 0.1198, 0.5, 0.8786], ["Sb", "1b", 0.3669, 0.5, 0.6257], ["Sb", "1b", 0.6237, 0.5, 0.3756], ["Sb", "1b", 0.873, 0.5, 0.1188]], "relaxed_in": "r²SCAN", "starting_structure": "a calculated one from the Open Quantum Materials Database"}, "ground_state": {"method": "r²SCAN", "program": "dft", "energy_above_hull_meV_per_atom": 19, "magnetic_order": "none"}, "notes_on_the_results": {"notes": ["Every transition is moved up by 0.31 eV, which makes the least direct gap 1.56 eV, as in HSE06. The band gap in HSE06 is 1.40 eV, and without phonons nothing is absorbed between the two.", "The transition across r²SCAN's least direct gap, at the zone-boundary point k = (0.5, 0.5, −0.5), is forbidden or nearly so: its Kane energy 2|p|²/m is under 0.01 eV. The first transition at that point whose mean Kane energy is 1 eV or more lies 1.32 eV higher.", "Direct absorption that is under 1 per μm, but can still matter in a thick piece, begins at the least direct gap of 1.56 eV.", "The polarisations' onsets lie close together: their spread, from where one reaches 1 per μm to where all do, is 0.05 eV.", "Up to 9 eV, the mean ε₂, smoothed by 0.1 eV, has a peak of 28 at 3.3 eV.", "Light of 589 nm lies above the direct gap, so the index there is the real part of a complex one, which we haven't tested and which can change fast with the wavelength. The mean index rises by 1.3582 from 656 to 486 nm, for an Abbe number of 2.8, which doesn't count, since the crystal absorbs at or near those wavelengths.", "Sunlight (AM1.5G) offers 33.0 mA/cm² above the band gap of 1.40 eV, of which a film 500 nm thick on a mirror, with no reflection at its front, absorbs 15.1 by direct transitions. With only the radiative loss of a perfect absorber with that gap, a film's efficiency would be 15.0%.", "Spin–orbit coupling, which is left out, narrows the least direct gap by 0.12 eV, and may move the onsets by as much.", "The remaining notes are on the crystal's structure and ground state.", "The ground state's band edges weren't searched for again with spin–orbit coupling, so its gap with that may be too wide.", "Without spin–orbit coupling, a narrow gap in r²SCAN of a compound of Sb, Te, Hg or Tl can be too wide as well as too narrow."]}, "run_times": {"this_property": ["HSE06 single point with band energies (24 atoms, 36 k-points, bands at 5 k-points): 82 s on 32 vCPUs (Intel Xeon).", "r²SCAN single point with independent-particle optics (24 atoms, 40 k-points, 348 bands, k·p interpolation between the k-points): 7.7 min on 4 vCPUs (AMD EPYC).", "r²SCAN single point with independent-particle optics (24 atoms, 40 k-points, 1 k-point for the optics, 114 empty bands): 4.1 min on 4 vCPUs (Intel Xeon).", "Together these used 91 vCPU-minutes."]}}